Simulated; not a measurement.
{"formula": "Tm2Au", "space_group": "Pnma", "property": "plasma frequency and Fermi velocity", "method": {"name": "r²SCAN", "program": "Our DFT code and BoltzTraP2 26.3.1", "known_error": "In our tests on 28 metals, its plasma frequencies missed the measured ones by 13% in the median and were mostly too high, most of all in the magnets Fe and FeSn, at 1.7 and 2.6 times the measured."}, "notes": ["BoltzTraP2 interpolated the bands from 840 irreducible k-points. The sums over the Fermi surface are at 300 K, without spin–orbit coupling. The plasma frequency is Drude's, unscreened. All electrons are taken to have one mean free path λ, which isn't calculated. Correlations that make electrons heavier are left out.", "The remaining notes are on the crystal's structure and ground state.", "Tm is calculated as trivalent, with its 4f electrons held in the core, so their moment and levels are left out. Its PAW file is pslibrary's, regenerated with an added f projector that was set by agreement with VASP.", "The ground state's values with spin–orbit coupling are our DFT code's without it, plus the changes that VASP finds in r²SCAN, since our DFT code can't add it with our PAW files that hold 4f electrons in the core."], "structure": {"cell": {"a": 6.98, "b": 4.869, "c": 8.729}, "sites": [["Tm", "4c", 0.0129, 0.25, 0.1753], ["Tm", "4c", 0.1473, 0.25, 0.5811], ["Au", "4c", 0.243, 0.25, 0.9026]], "relaxed_in": "r²SCAN", "starting_structure": "a calculated one from the Materials Project"}, "values": {"plasma_frequency_eV": 2.35, "rms_fermi_velocity_1e5_m_per_s": 2.69, "resistivity_times_mean_free_path_1e-16_ohm_m2": 27.1, "lowest_plasma_frequency_eV": 2.18, "highest_plasma_frequency_eV": 2.65, "resistivity_times_mean_free_path_along_best_axis_1e-16_ohm_m2": 23.3, "resistivity_times_mean_free_path_along_worst_axis_1e-16_ohm_m2": 30.1}, "ground_state": {"method": "r²SCAN", "program": "our DFT code", "energy_above_hull_meV_per_atom": 0, "magnetic_order_without_4f_moments": "none"}, "notes_on_the_results": {"notes": ["The plasma frequency is 2.65 eV along b, 2.19 along c and 2.18 along a, with a root mean square of 2.35. On their own k-mesh, these sums have 0.72 states per eV and atom at the Fermi level.", "The resistivity times λ is 23.3 × 10⁻¹⁶ Ω m² along b, 28.9 along a and 30.1 along c, with a harmonic mean of 27.1."]}, "run_times": {"this_property": ["Our DFT code, r²SCAN single point with band energies, 7 runs (12 atoms, 144 k-points): from 13 s (bands at 54 k-points) to 47 s (bands at 840 k-points) on 16 vCPUs (AMD EPYC), summing to 3.0 min.", "BoltzTraP2, band interpolation and Boltzmann transport, 4 runs (12 atoms, 8 bands): from 4 s (54 irreducible k-points) to 8 s (840 irreducible k-points) on 4 vCPUs (Intel Xeon), summing to 21 s.", "Together these used 49 vCPU-minutes."]}}